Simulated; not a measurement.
{"formula": "C3H12N12O2", "space_group": "P-1", "property": "refractive index and optical absorption", "method": {"name": "r²SCAN+rVV10 by independent particles, moved to HSE06's gap, without excitons, local fields, phonons or spin–orbit coupling", "program": "dft", "known_error": "In our tests on three crystals of molecules or rare-gas atoms the refractive index was 6 to 9% too high, partly because their relaxed cells are denser than the measured ones."}, "notes": ["Local fields, which are strong in a molecule or a molecular ion, would lower the index most along its bonds, and can halve the birefringence, though they hardly changed a carbonate's.", "The onsets rest on HSE06's gap, which is too narrow in such crystals, and leave out excitons, which lower a real edge and so take back much of that error, or reverse it. In our two tests, that gap lay 0.3 and 0.4 eV above the measured edge of absorption.", "Coordinates of k are in the reciprocal axes of the conventional cell.", "The remaining notes are on the crystal's structure and ground state.", "In a crystal of molecules, the gap in r²SCAN+rVV10 was typically 35 to 45% narrower than by G₀W₀ in our tests."], "structure": {"cell": {"a": 6.708, "b": 7.832, "c": 10.4, "alpha": 102.53, "beta": 104.51, "gamma": 100.92}, "sites": [["C", "2i", 0.0343, 0.4931, 0.1843], ["C", "2i", 0.1746, 0.7158, 0.5054], ["C", "2i", 0.269, 0.0362, 0.6593], ["H", "2i", 0.0063, 0.6608, 0.4469], ["H", "2i", 0.0544, 0.746, 0.7725], ["H", "2i", 0.1861, 0.3732, 0.876], ["H", "2i", 0.2046, 0.7886, 0.0553], ["H", "2i", 0.2085, 0.6806, 0.603], ["H", "2i", 0.2085, 0.8711, 0.217], ["H", "2i", 0.2623, 0.2147, 0.1638], ["H", "2i", 0.2735, 0.6649, 0.4457], ["H", "2i", 0.3172, 0.2838, 0.335], ["H", "2i", 0.3404, 0.599, 0.1928], ["H", "2i", 0.3677, 0.4895, 0.7394], ["H", "2i", 0.4368, 0.6545, 0.8839], ["O", "2i", 0.2697, 0.0256, 0.9861], ["O", "2i", 0.4154, 0.2463, 0.9157], ["N", "2i", 0.0727, 0.3539, 0.232], ["N", "2i", 0.1411, 0.7643, 0.1305], ["N", "2i", 0.16, 0.4809, 0.8412], ["N", "2i", 0.1878, 0.6082, 0.162], ["N", "2i", 0.2299, 0.9113, 0.5369], ["N", "2i", 0.2325, 0.9741, 0.7657], ["N", "2i", 0.2739, 0.3197, 0.2456], ["N", "2i", 0.2608, -0.0024, 0.4428], ["N", "2i", 0.3085, 0.0863, 0.8911], ["N", "2i", 0.3135, 0.581, 0.7981], ["N", "2i", 0.3173, 0.1688, 0.5054], ["N", "2i", 0.3259, 0.2, 0.6397]], "relaxed_in": "r²SCAN+rVV10", "starting_structure": "a measured one from the Crystallography Open Database"}, "values": {"refractive_index_at_long_wavelengths": 1.7, "electronic_permittivity": 2.89, "refractive_index_at_589_nm": 1.74, "refractive_index_at_589_nm_by_polarisation": {"at 17° from a": 1.58, "at 32° from b": 1.76, "at 9° from c": 1.86}, "birefringence_at_long_wavelengths": 0.248, "birefringence_at_589_nm": 0.284, "abbe_number": 28, "onset_of_direct_absorption_at_1_per_μm_eV": 4.56, "onset_above_band_gap_eV": 0.03, "onset_of_direct_absorption_at_10_per_μm_eV": 4.69, "direct_absorption_at_589_nm_per_μm": 0, "efficiency_of_an_ideal_solar_cell_0.5_μm_thick_by_direct_absorption_percent": 0.0}, "ground_state": {"method": "r²SCAN+rVV10", "program": "dft", "energy_above_hull_meV_per_atom": 367, "magnetic_order": "none"}, "notes_on_the_results": {"notes": ["Every transition is moved up by 1.11 eV, which makes the least direct gap 4.55 eV, as in HSE06. That is also its band gap, to within 0.02 eV.", "The transition across r²SCAN+rVV10's least direct gap, at the zone-boundary point k = (0.5, −0.5, 0), is weak: its Kane energy 2|p|²/m is 0.09 eV, as a mean over polarisations. The first transition at that point whose mean Kane energy is 1 eV or more lies 0.24 eV higher.", "Some polarisation reaches 1 per μm at 4.55 eV, and at 4.81 eV all of them do, a spread of 0.26 eV. The first polarisation lies at 34° from c and the last at 36° from a, 82° apart.", "Up to 12 eV, the mean ε₂, smoothed by 0.1 eV, has 6 peaks, of which the lowest in energy and the most prominent are 4.1 at 4.9 eV, 1.5 at 6.4 eV, 2.3 at 7.8 eV and 1.7 at 9.7 eV.", "The remaining notes are on the crystal's structure and ground state.", "Its volume ends 5% smaller than in the measured structure from which it began. The calculation leaves out thermal and zero-point expansion."]}, "run_times": {"this_property": ["HSE06 single point with band energies (58 atoms, 12 k-points, bands at 7 k-points): 18 s on 16 vCPUs (AMD EPYC 9R45).", "r²SCAN+rVV10 single point with independent-particle optics (58 atoms, 45 k-points, 225 bands, k·p interpolation between the k-points): 28 s on 16 vCPUs (AMD EPYC).", "r²SCAN+rVV10 single point with independent-particle optics (58 atoms, 45 k-points, 1 k-point for the optics, 78 empty bands): 57 s on 16 vCPUs (Intel Xeon).", "Together these used 27 vCPU-minutes."]}}